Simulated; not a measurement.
{"property": "capture of carriers at a defect's level", "host": "β-Ga₂O₃", "formula": "Ga2O3", "space_group": "C2/m", "defect": "Ca on a site of Ga next to an interstitial Li", "symbol": "Ca_Ga–Li_i", "level": "(+1/0)", "lies_on": "site 2 of Ga's 2 kinds (6 O at a mean 2.00 Å in the crystal)", "series": ["Capture at the levels of Ca_Ga–Li_i in β-Ga₂O₃", "Capture at the (+1/0) level of Ca_Ga in β-Ga₂O₃, alone and with a neighbouring defect", "Capture at the (+1/0) level of Li_i in β-Ga₂O₃, alone and with a neighbouring defect"], "method": "Every value is calculated by DFT, and not measured, in our plane-wave PAW DFT code. Each is under its method's name: the screened hybrid HSE06; DD-r²SCAN, which is r²SCAN with a share of 1/ε∞ = 0.265 of unscreened exact exchange; the middle-range hybrid HISS; or plain r²SCAN, whose gap is too narrow. The cell has 170 sites, on r²SCAN's lattice, with one mean-value k-point and smooth cutoffs centred on 510 eV (HSE06 and HISS) and 540 eV (DD-r²SCAN and r²SCAN). Each charge's start came from a search of many sites, shapes and spins in r²SCAN and HSE06, on an earlier build. HSE06 relaxed those starts. To find two states that a downhill path joins, one charge's structure is then given the other charge and relaxed. Each method relaxed both states at those spins, and followed each along the line through the minima, with closed shells kept unpolarised. Lower electronic states were searched for at both minima's structures, and not at the other points. The points take a looser SCF tolerance than the default, which moved a test's energy by under 0.2 meV. Where the carrier leaves its orbital on the defect, the difference of the two curves is extended as a straight line. Levels have Kumagai and Oba's correction (Phys. Rev. B 89, 195205), and count from that method's own band edges. The ions beyond the cell are added, as a second vibration that a point charge displaces, to the relaxation energies, Huang–Rhys factors, light, barriers and cross-sections. Cross-sections follow Alkauskas, Yan and Van de Walle (Phys. Rev. B 90, 075202), on each method's anharmonic curves. All take HSE06's electron–phonon coupling with the bands within 26 meV of the edge, uncorrected for the cell's charge, and a point charge's Sommerfeld factor at HSE06's harmonic mean mass. That analysis is by our own code. There is no spin–orbit coupling, dispersion term, vibrational entropy or narrowing of the gap by vibrations.", "lab_check": {"result": "This kind missed most of the marks that were set before it was compared with measurements. Only its levels passed. The figures are HSE06's, mostly for Si, Ge and GaN, and no gate oxide or silicon nitride was checked.", "levels": "Passed in HSE06 and DD-r²SCAN, and missed in the other two. 55 of 57 were found, and missed by 0.13 eV on average (10% of the gap), and by up to 0.67. DD-r²SCAN's missed by 0.13, HISS's by 0.18 and r²SCAN's by 0.28. Differences within a host missed by 0.14 eV, which is 90% of their mean size, though those over 0.2 eV had the right sign in 93% of pairs. The only three in oxides (Ga₂O₃ and ZnO) were all about 0.4 eV too shallow (34 to 71% of their depth). HSE06's gaps of GaN and AlN are 8% too narrow, and the other hybrids' 5 to 16% too wide. Oxides' gaps may be further off.", "relaxation_energies": "Missed. 20 were too large by 0.17 eV on average (53% of the measured mean), as an offset and not a factor, and the other hybrids' were larger still. In GaN about 0.07 eV of that comes from how the measured ones are defined. Changes within a host were good to 28%, and those over 0.1 eV had the right sign in 96% of pairs. Ten phonon energies were 37% too low, largely as they leave out the ions beyond the cell.", "light": "Missed. All 16 energies were too low, by 0.45 eV on average (17%; DD-r²SCAN's missed by 12% and HISS's by 11%) and by up to 1.3 in ZnO, though changes over 0.2 eV within a host all had the right sign. Ten widths in GaN were within 11% on average, but their order was unreliable.", "cross_sections": "Missed badly. 30 of 44 got a value. The 16 that release under three times their relaxation energy were off by a median factor of 10, and by up to 10⁵. The other 14 were off by a median factor of about 6,000, and by up to 10¹⁰ or more, nearly all too low, as were all 7 at attractive centres.", "barriers": "Missed. The cross-sections' own had a value for only 11, which missed by 0.02 eV on average, or as much as their size. Of the 16 classical barriers on the curves, 8 were under 0.1 eV, and the rest were 0.12 to 2.3 eV. So a high barrier or a small cross-section here doesn't show that the real capture is slow."}, "known_error": "A random sample, of 69 levels of 25 defects, was repeated in HSE06 in a cell about twice as large, at one k-point. In gaps over 2 eV the levels moved by 0.3% of the gap on average, the relaxation energies by 1.5% of their mean and the barriers by 5% of theirs. In narrower gaps those were 1.3%, 7% and 27%, the last mostly in a few cases. Cross-sections typically moved under twofold, but at worst by over 10⁵ (in Ge). By the later, fuller set of those repeats, about one in nine distances between the minima, and one in seven Huang–Rhys factors, moved by 10% or more. Searching 26 crossings in all coordinates changed their barriers by about 20% of their mean, and lowered 5 by over 0.1 eV. In a small cell, VASP's HSE06 repeated 172 sums of the two relaxation energies to 0.3% of their mean in the wider gaps, and to 0.5% in the narrower. In one more it ended in another electronic state, and was 55% higher. A barrier that rests on an extended curve is rough. Searching 61 defects again, with three times the random moves, found a lower state at 7 of their 183 stable charges (4%).", "definitions": "Q is the mass-weighted distance along the straight line from the higher charge's minimum (x = 0) to the lower's (x = 1). A charge's relaxation energy is its energy at the other's structure above its own minimum. Its phonon energy is from the cell's curvature along Q about that minimum, and its Huang–Rhys factor counts the phonons in its relaxation. A barrier on the curves is the least classical energy at which the two states meet, with the carrier at its band's edge. Tunnelling or a crossing off the line can make a real activation energy far lower, and a repulsive centre's field adds to it. Marcus's is (released − λ)²/4λ, for the mean relaxation energy λ, where the two are within twofold. A capture is inverted if it releases more than the final charge's relaxation energy. Light's energies are vertical ones, between the level and that band's edge. They're given where they lie in the gap and both charges keep the carrier on the defect, and don't show that it glows. A width is at half height, for a Gaussian. It takes one vibration along the line for all those in the cell, and so is narrower than they would give wherever soft and stiff ones both take part. A cross-section is for direct capture by many phonons alone, into one final structure, and is the coefficient over √(3kT/m), with the density-of-states mass. It leaves out capture through excited or hydrogen-like states, other vibrations, Auger capture and light, so a real one can be far larger. The carrier is taken to be in its band, though many oxides trap holes by themselves. A host's atom between the sites, with an empty site beside it, has sometimes just swung aside by about 1 Å, with its bonds whole. A small v is a vacancy.", "notes_with_values_in_HSE06_unless_they_name_another_method": ["In this host HSE06 traps a hole with no defect, about 0.24 eV from its band's edge. So a defect binds one only by as much as its level is deeper than that.", "Some of these results are doubtful; see the notes after them."], "band_gap_eV": {"HSE06": 4.21, "DD-r²SCAN": 5.54, "HISS": 5.39, "r²SCAN": 3.02}, "level_above_valence_band_eV": {"HSE06": 0.51, "DD-r²SCAN": 1.29, "HISS": 1.11, "r²SCAN": -0.08}, "distance_between_the_minima_u½Å": {"HSE06": 2.84, "DD-r²SCAN": 2.97, "HISS": 3.04, "r²SCAN": 0.85}, "longest_move_of_an_atom_Å": {"HSE06": 0.23, "DD-r²SCAN": 0.24, "HISS": 0.24, "r²SCAN": 0.04}, "part_of_each_relaxation_energy_from_ions_beyond_the_cell_eV": 0.3, "states": [{"charge": 1, "net_spin_μB": 1, "structure_in_HSE06": "One Li lies between the sites, with 4 O at 1.74 to 2.26 Å and 3 Ga at 2.33 to 2.54 Å. One Ca lies on a 6-fold site of Ga, with 6 O at 2.15 to 2.31 Å. Those two atoms are 3.83 Å apart.", "relaxation_is_a_rough_one_from_an_extended_curve_in": "HSE06 and r²SCAN", "relaxation_energy_eV": {"HSE06": 0.94, "DD-r²SCAN": 1.22, "HISS": 1.33, "r²SCAN": 0.37}, "phonon_energy_meV": {"HSE06": 28, "DD-r²SCAN": 30, "HISS": 30, "r²SCAN": 26}, "Huang_Rhys_factor": {"HSE06": 26.0, "DD-r²SCAN": 35.0, "HISS": 38.0, "r²SCAN": 6.4}}, {"charge": 0, "net_spin_μB": 0, "structure_in_HSE06": "One Li lies between the sites, with 4 O at 1.73 to 2.33 Å and 3 Ga at 2.35 to 2.51 Å. One Ca lies on a 6-fold site of Ga, with 6 O at 2.16 to 2.33 Å. Those two atoms are 3.87 Å apart.", "relaxation_energy_eV": {"HSE06": 1.32, "DD-r²SCAN": 1.46, "HISS": 1.52, "r²SCAN": 0.41}, "phonon_energy_meV": {"HSE06": 34, "DD-r²SCAN": 35, "HISS": 36, "r²SCAN": 37}, "Huang_Rhys_factor": {"HSE06": 33.0, "DD-r²SCAN": 37.0, "HISS": 38.0, "r²SCAN": 6.9}}], "electron_capture": {"reaction": "Ca_Ga–Li_i(+1) + e⁻ → Ca_Ga–Li_i(0)", "centre": "attractive", "energy_released_eV": {"HSE06": 3.7, "DD-r²SCAN": 4.25, "HISS": 4.28, "r²SCAN": 3.1}, "barrier_rests_on_an_extended_curve_in": "r²SCAN", "barrier_on_the_curves_eV": {"r²SCAN": "over 2.5"}, "Marcus's_barrier_eV": {"HSE06": 1.47, "DD-r²SCAN": 1.58, "HISS": 1.43, "r²SCAN": "over 2.5"}, "emitted_light_eV": {"HSE06": 2.38, "DD-r²SCAN": 2.79, "HISS": 2.76, "r²SCAN": 2.68}, "its_width_at_0_K_eV": {"HSE06": 0.57, "DD-r²SCAN": 0.58, "HISS": 0.59, "r²SCAN": 0.41}, "absorbed_light_that_frees_the_carrier_eV": {"DD-r²SCAN": 5.47}, "doubts_on_the_cross_section": "The coupling along the line is very weak, as it is where symmetry forbids it, so other vibrations, or a band just past the edge, may carry the capture. An attractive centre often captures much faster through its hydrogen-like states.", "direct_multiphonon_cross_section_at_300_K_cm²": {"HSE06": "under 1e-24", "DD-r²SCAN": "under 1e-24", "HISS": "under 1e-24", "r²SCAN": "under 1e-24"}, "in_HSE06": {"coupling_eV_per_u½Å": 0.0032, "coupling_taken_at": "Ca_Ga–Li_i(+1)", "Sommerfeld_factor_at_300_K": 7.7}}, "hole_capture": {"reaction": "Ca_Ga–Li_i(0) + h⁺ → Ca_Ga–Li_i(+1)", "centre": "neutral", "energy_released_eV": {"HSE06": 0.51, "DD-r²SCAN": 1.29, "HISS": 1.11, "r²SCAN": -0.08}, "barrier_rests_on_an_extended_curve_in": "HSE06, DD-r²SCAN and r²SCAN", "barrier_on_the_curves_eV": {"HSE06": 0.07, "DD-r²SCAN": 0.0, "HISS": 0.01}, "Marcus's_barrier_eV": {"HSE06": 0.09, "DD-r²SCAN": 0.0, "HISS": 0.02, "r²SCAN": 0.14}, "emitted_light_eV": {"DD-r²SCAN": 0.07}, "absorbed_light_that_frees_the_carrier_eV": {"HSE06": 1.83, "DD-r²SCAN": 2.75, "HISS": 2.63, "r²SCAN": 0.34}, "doubts_on_the_cross_section": "A value over 1.1e-14 cm² passes what s-wave scattering allows at 300 K, so it only shows that the capture is very fast.", "direct_multiphonon_cross_section_at_300_K_cm²": {"HSE06": 5.9e-15, "DD-r²SCAN": 5.5e-14, "HISS": 3.6e-14, "r²SCAN": 2.5e-17}, "its_range_among_the_hybrids_in_decades": 1.0, "in_HSE06": {"coupling_eV_per_u½Å": 0.038, "coupling_taken_at": "Ca_Ga–Li_i(+1)", "Sommerfeld_factor_at_300_K": 1.0, "coefficient_at_300_K_cm³_per_s": 3.6e-08, "cross_section_cm²": {"150 K": 4.9e-15, "450 K": 6.9e-15}, "its_activation_energy_near_300_K_eV": 0.01}}, "agreement_between_methods": {"the_level_lies": {"in the gap's lower half": "HSE06, DD-r²SCAN and HISS", "outside the gap": "r²SCAN"}, "the_lower_barrier_on_the_curves_is": {"the hole's": "HSE06, DD-r²SCAN, HISS and r²SCAN"}, "the_electron's_capture_is": {"inverted": "HSE06, DD-r²SCAN, HISS and r²SCAN"}, "the_hole's_capture_is": {"not inverted": "HSE06, HISS and r²SCAN", "inverted": "DD-r²SCAN"}, "range_of_λ_among_the_hybrids_as_percent_of_its_mean": 23}, "atoms_in_HSE06": {"orbital_that_takes_the_carrier": "By Löwdin's projections at x = 0.5 and one k-point, which can make like atoms differ, it has 67% on O9 (mostly p) and 10% on O11 (mostly p), and 4% on the half of the atoms that is furthest from the defect.", "bonds_and_near_distances_that_change_most_Å_from_+1_to_0": ["Ga3–O9 2.067 → 1.886", "O9–Ca1 2.315 → 2.190", "Ga3–O12 1.969 → 2.094", "Ga4–O9 1.908 → 1.795", "O10–Ga5 2.099 → 2.035", "O6–Li1 2.263 → 2.326"], "columns": "atom | place at x = 0, in Å from the defect's middle | move to x = 1, in Å | moments at x = 0 and 1, in μB | Bader charges likewise", "nearest_atoms": ["Li1 | -0.70 -1.62 0.75 | 0.01 0.00 0.06 | 0.00 0.00 | 0.86 0.87", "Ca1 | 0.70 1.62 -0.75 | 0.00 0.03 0.02 | 0.01 0.00 | 1.59 1.58", "O1 | -2.26 -1.40 1.47 | -0.01 -0.01 0.01 | 0.00 0.00 | -1.39 -1.40", "O2 | 0.32 -0.19 0.46 | -0.01 0.00 0.01 | 0.00 0.00 | -1.41 -1.41", "O3 | 0.45 -2.94 0.36 | 0.00 0.00 0.01 | 0.00 0.00 | -1.39 -1.39", "O4 | 2.82 1.65 -0.42 | 0.01 0.00 -0.02 | 0.01 0.00 | -1.36 -1.36", "O5 | -1.37 1.65 -1.61 | 0.00 -0.02 -0.02 | 0.00 0.00 | -1.37 -1.36", "O6 | -1.25 -1.45 -1.44 | 0.00 -0.01 -0.01 | 0.00 0.00 | -1.36 -1.36", "O7 | 0.83 -0.04 -2.32 | 0.00 0.00 -0.01 | 0.00 0.00 | -1.36 -1.36", "O8 | 0.82 3.35 -2.29 | 0.00 -0.01 -0.03 | 0.00 0.00 | -1.36 -1.36", "O9 | 0.29 3.49 0.54 | -0.08 -0.06 -0.10 | 0.80 0.00 | -0.82 -1.36", "Ga1 | 0.88 -1.43 -0.96 | -0.02 0.01 0.01 | 0.00 0.00 | 2.03 2.03", "Ga2 | -2.78 -1.39 -0.35 | 0.01 0.00 0.00 | 0.00 0.00 | 1.95 1.95", "Ga3 | 0.70 4.84 -0.97 | -0.02 -0.10 0.13 | 0.01 0.00 | 2.05 2.05", "Ga4 | 0.87 3.23 2.34 | -0.07 0.01 -0.21 | 0.01 0.00 | 1.98 1.97", "O10 | -1.22 4.73 -1.52 | -0.01 0.02 -0.03 | 0.01 0.00 | -1.35 -1.35", "O11 | -2.04 4.66 1.52 | -0.09 0.05 0.04 | 0.06 0.00 | -1.31 -1.34", "O12 | 0.85 6.28 -2.30 | 0.00 -0.02 0.04 | 0.00 0.00 | -1.35 -1.34", "Ga5 | -1.07 6.23 -2.98 | 0.02 -0.02 0.03 | 0.00 0.00 | 2.05 2.05"]}, "curves_in_HSE06": {"columns": "x | Q in u½Å | the cell's energy in eV above its own minimum, of Ca_Ga–Li_i(+1) | of Ca_Ga–Li_i(0). Brackets mark a point that the curve leaves out, as one charge's electrons are changing their state there or before it, and a dash one that wasn't obtained.", "points": ["-1.85 | -5.25 | 2.602 | 6.888", "-1.35 | -3.84 | 1.398 | 4.935", "-0.88 | -2.51 | 0.598 | 3.306", "-0.43 | -1.23 | 0.144 | 2.005", "0.00 | 0.00 | 0.000 | 1.023", "0.25 | 0.71 | 0.047 | 0.591", "0.50 | 1.42 | 0.182 | 0.270", "0.75 | 2.13 | 0.374 | 0.070", "1.00 | 2.84 | (0.540) | 0.000", "1.36 | 3.85 | (0.755) | 0.152", "1.70 | 4.84 | – | 0.615", "2.05 | 5.81 | – | 1.415", "2.40 | 6.80 | – | 2.615"]}, "host_crystal": {"primitive_cell_Å": ["0.0000 3.0398 0.0000", "-1.3888 0.0000 5.6410", "6.1283 -1.5199 0.0022"], "supercell_matrix": [[-2, -2, -1], [-4, 1, 0], [1, -1, -2]], "nearest_image_Å": 12.6, "means_over_directions_in_r²SCAN": {"optical_permittivity": 3.78, "static_permittivity": 11.0, "mean_longitudinal_optical_phonon_meV": 80}, "masses_of_one_band_and_valley_in_HSE06": {"electron": {"density_of_states": 0.27, "harmonic_mean": 0.27}, "hole": {"density_of_states": 3.7, "harmonic_mean": 3.6}}}, "notes_on_the_results": {"notes_with_values_in_HSE06_unless_they_name_another_method": ["In DD-r²SCAN the carrier changes its orbital on the defect between the minima. The curves keep to one orbital, so barriers beyond that change are less sure.", "In r²SCAN the level lies outside the gap, so one of the two charges would give up its carrier to a band."]}, "run_times": ["HSE06 relaxation and search for lower electronic states in our DFT code, 3 runs (171 atoms): 23 to 43 s each on one H100.", "HSE06 in our DFT code: both charges' relaxations, the points of both curves, and the searches for lower electronic states (171 atoms): 246 s on one H100.", "HSE06 relaxation of the perfect supercell, and band edges in the primitive cell, in our DFT code (170 atoms): 19 s on one H200.", "HSE06 electron–phonon couplings with the band edges in our DFT code (171 atoms): 179 s on one H100.", "DD-r²SCAN in our DFT code: both charges' relaxations, the points of both curves, and the searches for lower electronic states (171 atoms): 290 s on one H100.", "DD-r²SCAN relaxation of the perfect supercell, and band edges in the primitive cell, in our DFT code (170 atoms): 17 s on one H200.", "HISS in our DFT code: both charges' relaxations, the points of both curves, and the searches for lower electronic states (171 atoms): 275 s on one H100.", "HISS relaxation of the perfect supercell, and band edges in the primitive cell, in our DFT code (170 atoms): 51 s on one H200.", "r²SCAN in our DFT code: both charges' relaxations, the points of both curves, and the searches for lower electronic states (171 atoms): 867 s on 32 vCPUs (Intel Xeon 6975P-C).", "r²SCAN relaxation of the perfect supercell, and band edges in the primitive cell, in our DFT code (170 atoms): 20 s on 32 vCPUs (AMD EPYC)."]}